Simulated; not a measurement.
{"series": "Li in place of Al at the dislocations of AlN", "what_changes": "the dislocation", "about": "These values are gathered from the members' own records, and the series may have further members that aren't given here. A pair of members is compared in the methods that have both. The methods disagree on it if two put it in opposite orders, each by more than any stated margin, and it's otherwise too close to tell if one is within that margin. Signs are counted likewise. A percentage is null where the mean size is within the margin. Agreement between methods doesn't show that they're right.", "quantities": [{"quantity": "the binding energy at the best place found, with the Fermi level at mid-gap unless a note says otherwise, in eV (positive for attraction)", "methods_and_checks": ["Plane-wave PAW DFT, on periodic arrays of dislocations 1 to 4 nm apart. r²SCAN relaxed the structures, and the other methods are single points. This kind of calculation missed its small check against measurements. In Si, r²SCAN binds neutral O 44% and neutral B 90% more strongly than measured, and neutral Au 53% more weakly, though measurements average over sites. A weaker check of sites, mostly against images of nitride alloys, passed with 9 of 10: in eight cases in GaN, AlN and diamond (four from one experiment) r²SCAN puts the solute on the observed side of the core, as its size alone would, and in GaN it picks the dislocation that gathers more Al, but not the one that gathers more Mg. Binding energies in other hosts, and the charge levels, are unchecked."], "members": [{"member": "perfect basal screw dislocation (shuffle set)", "note": "Its charge is −2 at the core and −2 in the perfect crystal.", "r²SCAN": 1.21, "HSE06": 1.2, "dielectric-dependent r²SCAN hybrid": 1.26}, {"member": "threading edge (a-type) dislocation (4 ring)", "note": "Its charge is −2 at the core and −2 in the perfect crystal. Its record lists doubts.", "r²SCAN": 2.02, "HSE06": 2.04, "dielectric-dependent r²SCAN hybrid": 2.24}, {"member": "threading screw (c-type) dislocation", "note": "Its charge is 0 at the core and −2 in the perfect crystal.", "r²SCAN": 2.21, "HSE06": 2.79, "dielectric-dependent r²SCAN hybrid": 2.49}, {"member": "threading mixed (a+c) dislocation", "note": "Its charge is 0 at the core and −2 in the perfect crystal. Its record lists doubts.", "r²SCAN": 1.8, "HSE06": 2.37, "dielectric-dependent r²SCAN hybrid": 2.16}], "agreement": {"margin": 0.03, "all methods": {"on_each_member's_sign": {"agree": 4, "disagree": 0}, "on_each_pair's_order": {"agree": 5, "disagree": 1}}, "HSE06 against r²SCAN": {"on_each_member's_sign": {"agree": 4, "disagree": 0}, "on_each_pair's_order": {"agree": 5, "disagree": 1}, "mean_difference": 0.29, "mean_absolute_difference_as_percent_of_the_mean_size": 16.3, "mean_absolute_difference_in_changes_between_members_as_percent_of_their_mean_size": 72.0}, "dielectric-dependent r²SCAN hybrid against r²SCAN": {"on_each_member's_sign": {"agree": 4, "disagree": 0}, "on_each_pair's_order": {"agree": 6, "disagree": 0}, "mean_difference": 0.228, "mean_absolute_difference_as_percent_of_the_mean_size": 12.6, "mean_absolute_difference_in_changes_between_members_as_percent_of_their_mean_size": 30.7}}}]}